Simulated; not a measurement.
{"formula": "AuScSnS3", "space_group": "Cmcm", "property": "relaxed structure and formation energy", "method": {"name": "r²SCAN", "program": "dft", "known_error": "On compounds other than oxides and halides in our tests, it missed measured formation enthalpies by 0.06 eV per atom and volumes by 1.6% on average. Its competing phases and elements may have used any of our builds. Put on one zero, their energies agreed within 0.13 meV per atom in nine of ten, but about one magnetic run in fifty ended in another state."}, "notes": ["A learned potential took the relaxation's first steps, and DFT finished it. No distortion of lower symmetry was looked for, except any that an order of spins or orbitals brings, so the crystal may be unstable against one.", "The values with spin–orbit coupling rest on a further run, with no atom moved. All the others leave it out.", "The hull is built from a list of measured and predicted phases of these elements, in the same method. Most of those were relaxed by a learned potential and then loosely by DFT, which in a few left the potential's cell as it was.", "In our tests the cohesive energies of 22 transition metals missed by 0.4 eV per atom on average, and a compound carries its elements' errors in proportion.", "A label such as S1 counts that element's sites, in the structure's order.", "The formation energy is relative to fcc Au, hcp Sc (ferromagnetic in r²SCAN, unlike the real metal; the moments lower that metal by about 40 meV per Sc atom), grey Sn and orthorhombic S₈.", "Our list of phases has no other structure of this formula, so none was compared."], "caution": "Some of these results are doubtful; see the notes after them.", "structure": {"cell": {"a": 3.824, "b": 14.033, "c": 10.024}, "sites": [["Au", "4c", 0, 0.3418, 0.25], ["Sc", "4a", 0, 0, 0], ["Sn", "4c", 0, 0.6839, 0.25], ["S", "4c", 0, 0.0511, 0.25], ["S", "8f", 0, 0.3751, 0.0217]], "relaxed_in": "r²SCAN", "before_relaxation": {"source": "a calculated one from the Open Quantum Materials Database", "space_group": "Cmcm", "cell": {"a": 3.85, "b": 14.161, "c": 10.058}, "sites": [["Au", "4c", 0, 0.3447, 0.25], ["Sc", "4a", 0, 0, 0], ["Sn", "4c", 0, 0.6849, 0.25], ["S", "4c", 0, 0.0519, 0.25], ["S", "8f", 0, 0.3764, 0.0208]]}}, "values": {"formation_energy_eV_per_atom": -1.081, "energy_above_hull_meV_per_atom": 39, "cohesive_energy_eV_per_atom": 4.34, "band_gap_eV": 0.67, "gap_is_direct": false, "least_direct_gap_eV": 1.28, "density_g_per_cm3": 5.64, "volume_Å3_per_atom": 22.41, "magnetic_order": "none", "formation_energy_with_spin_orbit_eV_per_atom": -1.074, "band_gap_with_spin_orbit_eV": 0.62, "least_direct_gap_with_spin_orbit_eV": 1.17, "dimensions_of_bonding": 3, "is_polar": false, "nearest_neighbours_Å": {"Au–S": 2.34, "Sc–S": 2.6, "Sn–S": 2.67}, "neighbours": {"Au": "2 S at 2.34 Å (157° apart) and 2 Sn at 2.93 Å", "Sc": "6 S (4 at 2.60 and 2 at 2.61 Å) [ScS₆ octahedron, angles 84 to 96°]", "Sn": "4 S (2 at 2.67 and 2 at 2.85 Å) and 2 Au at 2.93 Å [SnS₄, all to one side, with angles of 78, 91 and 146°]", "S1": "2 Sc at 2.61 Å and 2 Sn at 2.67 Å", "S2": "1 Au at 2.34 Å, 2 Sc at 2.60 Å and 1 Sn at 2.85 Å"}, "shortest_distances_of_other_pairs_Å": {"Au–Au": 3.82, "Sc–Sc": 3.82, "Sn–Sn": 3.82, "Au–Sc": 3.86}, "lowest_mixture_of_other_formulas": [{"formula": "Sc2S3", "space_group": "Fddd", "share_of_atoms": 0.417, "formation_energy_eV_per_atom": -2.197, "structure_is_from": "the Materials Project"}, {"formula": "Sn2S3", "space_group": "Pnma", "share_of_atoms": 0.417, "formation_energy_eV_per_atom": -0.491, "structure_is_from": "the Materials Project"}, {"formula": "Au", "share_of_atoms": 0.167}], "energy_above_that_mixture_meV_per_atom": 39}, "notes_on_the_results": {"notes": ["With a gap as narrow as this crystal's, r²SCAN can put the wrong valley lowest, as it does in Ge.", "Through its 6 S, Sc shares edges with 2 Sc and 4 Sn, and corners with 2 Sc (Sc–S–Sc 148°). Through its 4 S, Sn shares edges with 4 Sc, and corners with 2 Sn (Sn–S–Sn 91°). That count leaves out Au.", "No moments survive from a start with parallel spins.", "The band gap is indirect, from Γ to the zone-boundary point k = (0.5, 0.5, 0.5). The least direct gap lies at a point near k = (0.33, 1, 0.45). Here k is in the reciprocal axes of the conventional cell.", "At its size, the gap in r²SCAN is typically 20 to 40% too narrow, by our tests, and can be under half the real one."]}, "run_times": {"relaxation_and_ground_state": ["The learned potential PET-MAD, first guess at the structure, which DFT may not use (12 atoms): 22 s on 4 vCPUs (AMD EPYC).", "r²SCAN single point, 4 runs (12 atoms): from 12 s (81 k-points) to 19 s (192 k-points) on 4 vCPUs (AMD EPYC), summing to 61 s.", "r²SCAN relaxation (12 atoms, 96 k-points, 5 steps): 9 s on 16 vCPUs (AMD EPYC).", "r²SCAN single point with band energies (12 atoms, 96 k-points, bands at 100 k-points): 10 s on 16 vCPUs (AMD EPYC).", "r²SCAN single point with band energies, 3 runs (12 atoms, 96 k-points): from 15 s (bands at 10 k-points) to 18 s (bands at 25 k-points) on 4 vCPUs (AMD EPYC), summing to 50 s.", "r²SCAN+SOC single point with band energies (12 atoms, 81 k-points, bands at 13 k-points): 14 s on 16 vCPUs (AMD EPYC).", "Together these used 18 vCPU-minutes."]}}